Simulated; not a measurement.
{"formula": "Mn2Co", "space_group": "C2/m", "property": "electric field gradients and quadrupole couplings", "method": {"name": "r²SCAN", "program": "dft", "known_error": "In our tests on 74 crystals, none a known magnet or with a U, 83 quadrupole couplings lay typically 10% from the measured ones, but small ones can be far off, and in four salts with nearly degenerate d orbitals Fe's Mössbauer splittings were mostly 1.6 to 3 times too large."}, "notes": ["The gradients are for atoms at rest. Vzz is the tensor's principal value of largest size. A coupling is the size of eQVzz/h, for the isotope's tabulated quadrupole moment Q (Stone, IAEA, INDC(NDS)-0833, 2021). A site's number counts its element's sites in the structure's order.", "The gradients are those of the magnetic state, whose order, uneven filling of the orbitals or slight distortion can give a site a gradient or an asymmetry that the structure's symmetry forbids. Where it makes a site's atoms differ, the largest is given. An NQR line leaves out the hyperfine field of that order, which would split it.", "The remaining notes are on the crystal's structure and ground state.", "r²SCAN puts the magnetic metals Cr, Fe and Co too low in energy beside many of their compounds, so one that has been made can seem unstable, most of all where that element is among its competing phases.", "r²SCAN can give a metal moments that are too large, or that the real one lacks, and can choose the wrong order.", "r²SCAN's large moments on Mn made several metals' volumes over 5% too large in our tests."], "caution": "Some of these results are doubtful; see the notes after them.", "structure": {"cell": {"a": 8.605, "b": 4.186, "c": 5.088, "beta": 124.72}, "sites": [["Mn", "4i", 0.0032, 0, 0.2533], ["Mn", "4i", 0.3322, 0, 0.2583], ["Co", "4i", 0.3352, 0, 0.753]], "relaxed_in": "r²SCAN", "starting_structure": "a calculated one from the Alexandria database"}, "values": {"sites": {"Mn1": {"Vzz_1e21_V_per_m2": 1.13, "asymmetry": 0.04, "isotope": "55Mn", "quadrupole_coupling_size_MHz": 9.05, "highest_NQR_line_MHz": 2.71}, "Mn2": {"Vzz_1e21_V_per_m2": 2.4, "asymmetry": 0.45, "isotope": "55Mn", "quadrupole_coupling_size_MHz": 19.1, "highest_NQR_line_MHz": 5.54}, "Co": {"Vzz_1e21_V_per_m2": 0.87, "asymmetry": 0.25, "Vzz_axis": "at 15° to its shortest bond (to Co)", "isotope": "59Co", "quadrupole_coupling_size_MHz": 8.85, "highest_NQR_line_MHz": 1.88}}}, "ground_state": {"method": "r²SCAN", "program": "dft", "energy_above_hull_meV_per_atom": 116, "magnetic_order": "antiferromagnetic"}, "notes_on_the_results": {"notes": ["By Löwdin's projections, Co's d orbitals hold 7.84 electrons, and dxy + dx²−y² − (dxz + dyz)/2 − dz² is +0.02, with z along the axis of Vzz. These counts move charge from anions to cations, so they compare only between sites with like neighbours, and to about 0.03 electron. A positive imbalance makes Vzz more positive, but uneven p orbitals, which aren't counted, often outweigh it.", "At Mn1 and Mn2, a coarser mesh of k-points may change the gradient by up to a quarter, or by 0.04 × 10²¹ V/m² where it is small.", "The remaining notes are on the crystal's structure and ground state.", "The crystal's relaxation began in space group C2/c with 6 atoms in the primitive cell, and didn't keep that symmetry.", "The crystal lies 116 meV per atom above another structure of this formula, one from our own calculations in space group I4/mmm."]}, "run_times": {"this_property": ["r²SCAN single point with electric field gradients, 2 runs (12 atoms, spin-polarised): 32 s (560 k-points) and 55 s (1,260 k-points) on 16 vCPUs (AMD EPYC).", "r²SCAN single point (12 atoms, 560 k-points, spin-polarised): 44 s on 16 vCPUs (AMD EPYC).", "Together these used 35 vCPU-minutes."]}}